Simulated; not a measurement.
{"formula": "MgInNpCl6", "space_group": "P-31c", "property": "magnetic ground state among collinear orders", "method": {"name": "r²SCAN+rVV10", "program": "dft", "known_error": "On compounds of Ce, Yb and the actinides in our tests, it told rightly whether a magnet has a net moment or is an antiferromagnet in 29 of 41, and gave moments to 30 of 43 that have no magnetic order."}, "notes": ["The moments are spins alone, and a site's is that within a sphere whose radius is about 0.4 of its atom's shortest bond.", "The values with spin–orbit coupling rest on a further run, with no atom moved and the spins started along c. All the others leave it out. A small change in an actinide's spin doesn't show that the coupling matters little.", "A partly filled 5f shell has several states in r²SCAN, and a calculation can end in one that is up to 0.1 eV per atom above the lowest, with another gap and another ranking of the magnetic orders.", "The moments on neptunium are the spins alone, without the orbital moment, which opposes the spin and is usually as large or larger. The real moments on neptunium, and their order, may be quite different, or they may vanish.", "r²SCAN puts the filled 5f levels of neptunium too high and the empty ones too low, so the real gap may be much wider than r²SCAN's, as it was by 1.5 to 2 eV in our tests of three dioxides.", "With spin–orbit coupling a gap in r²SCAN+rVV10 is usually too narrow, so it needn't be nearer the real one than the gap without."], "caution": "Some of these results are doubtful; see the notes after them.", "structure": {"cell": {"a": 6.933, "c": 12.908}, "sites": [["Mg", "2c", "1/3", "2/3", 0.25], ["In", "2b", 0, 0, 0], ["Np", "2d", "2/3", "1/3", 0.25], ["Cl", "12i", 0.0264, 0.3853, 0.1373]], "relaxed_in": "r²SCAN+rVV10", "starting_structure": "a calculated one from the Alexandria database"}, "values": {"magnetic_order": "ferromagnetic", "kind_of_order_is_decided_in_this_method": false, "net_moment_μB_per_formula_unit": 4.0, "magnetisation_T": 0.17, "site_moments_μB": {"Np": 3.68}, "with_spin_orbit": {"sizes_of_spin_moments_μB": {"Np": 3.55}, "net_spin_moment_μB_per_formula_unit": 3.87}, "without_it_on_the_same_k_points": {"sizes_of_spin_moments_μB": {"Np": 3.68}, "net_spin_moment_μB_per_formula_unit": 4.0}, "list_of_orders": [{"order": "spins opposed in 2/3 of the Np–Np pairs at 6.93 Å and 2/3 at 7.59 Å", "energy_meV_per_magnetic_atom": -0.1}, {"order": "spins opposed in 2/3 of the Np–Np pairs at 6.93 Å and half at 7.59 Å", "energy_meV_per_magnetic_atom": -0.1}, {"order": "spins opposed in 2/3 of the Np–Np pairs at 6.93 Å and 1/3 at 7.59 Å", "energy_meV_per_magnetic_atom": -0.1}, {"order": "parallel spins", "energy_meV_per_magnetic_atom": 0}]}, "ground_state": {"method": "r²SCAN+rVV10", "program": "dft", "energy_above_hull_meV_per_atom": 89}, "notes_on_the_results": {"notes": ["By their coarse meshes of k-points, the list's energies can be several meV off.", "The lowest orders that were compared lie within 1 meV per magnetic atom of each other, so in this method the crystal would order only below about 10 K, if at all, unless other pairs of spins couple more strongly.", "The magnetic order is undecided, since the lowest states are too close to rank with confidence. One of them has opposed spins and no net moment, and the values are for another.", "This is the lowest state found from six collinear starts. The list's distances and energies, per Np, are from rougher runs with fewer k-points, on the structure relaxed from parallel spins. The differences below zero are too small for those runs to tell, and the lowest had no final run. The list leaves out further states, from 0.0 up."]}}